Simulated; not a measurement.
{"formula": "Mn2PdPt5", "space_group": "Pbam", "property": "Bader charges", "method": {"name": "r²SCAN, with Bader's analysis of the density", "program": "our DFT code", "known_error": "In our tests on over 100 crystals, our DFT code's and VASP's mean charges of an element differed by 0.01 e in the median, and by about 0.3 e at most, in perchlorates, where our DFT code's match a calculation with all the electrons."}, "notes": ["A Bader charge is not an oxidation state: in a salt it's usually smaller, and in an alloy it also counts how the atoms share the space.", "Our own script averages the atoms' charges, and gives any maximum of the density on a bond between two like atoms of a non-metal or metalloid to those atoms.", "Electrons between the atoms, as in an electride, count as an atom's unless the density has a maximum there.", "The values leave out spin–orbit coupling.", "The remaining notes are on the crystal's structure and ground state.", "r²SCAN can give a metal moments that are too large, or that the real one lacks, and can choose the wrong order."], "values": {"mean_charges_e": {"Mn": 1.1, "Pd": -0.13, "Pt": -0.42}, "mean_basin_volumes_Å3": {"Mn": 9.7, "Pd": 14.8, "Pt": 17.0}}, "structure": {"cell": {"a": 5.525, "b": 11.045, "c": 3.908}, "sites": [["Mn", "4g", 0.2476, 0.1247, 0], ["Pd", "2b", 0, 0, 0.5], ["Pt", "2d", 0, 0.5, 0.5], ["Pt", "4g", 0.2478, 0.3746, 0], ["Pt", "4h", 0.0048, 0.7495, 0.5]], "relaxed_in": "r²SCAN", "starting_structure": "a calculated one from the Alexandria database"}, "ground_state": {"method": "r²SCAN", "program": "our DFT code", "energy_above_hull_meV_per_atom": 0, "magnetic_order": "ferromagnetic"}, "run_times": {"this_property": ["Our DFT code, r²SCAN single point with Bader charges (16 atoms, 448 k-points, spin-polarised): 82 s on 16 vCPUs (AMD EPYC)."]}}